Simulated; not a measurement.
{"formula": "TlSr2OsO6", "space_group": "P1", "property": "band gap", "method": {"name": "HSE06, without phonons or spin–orbit coupling", "program": "dft", "known_error": "In our one test on a magnet of a 4d or 5d metal HSE06's gap was about 2 eV wider than the measured one, and in 44 magnetic insulators of 3d metals it missed by 0.7 eV on average."}, "notes": ["The least direct gap is taken within one spin.", "Spin–orbit coupling, which is left out, may narrow or close this gap.", "In our tests on 202 insulators with thallium, it took 0.15 eV off the gap in the median, and up to 1.0.", "HSE06's band edges were sought on its k-mesh, at points where the ground state's bands lie at or near their edges, and where its own levels pointed to a narrower gap. So a place that symmetry doesn't fix is usually taken from those bands, and is only rough.", "HSE06 with spin–orbit coupling isn't set up here for magnets.", "An atomic sphere holds only a third to three quarters of a 4d or 5d ion's spin.", "Coordinates of k are in the reciprocal axes of the conventional cell.", "The remaining notes are on the crystal's structure and ground state.", "The ground state's two gaps alone don't show whether spin–orbit coupling has inverted the bands.", "The magnetic orders were compared without spin–orbit coupling, which is strong on Os, and can change which is lowest.", "r²SCAN can choose the wrong magnetic order, or give one to a crystal that really has none."], "caution": "Some of these results are doubtful; see the notes after them.", "values": {"band_gap_eV": 0.93, "gap_type": "indirect", "valence_top_at": "zone-boundary point k = (0.5, 0, −0.5)", "conduction_bottom_at": "near k = (−0.01, 0.36, 0.61)", "least_direct_gap_eV": 1.02, "least_direct_gap_at": "near k = (0.04, 0.44, −0.23)", "band_gap_with_spin_orbit_eV": null, "sizes_of_the_largest_moments_within_atomic_spheres_μB": {"Os": 0.88, "O": 0.11}}, "structure": {"cell": {"a": 5.819, "b": 6.024, "c": 10.361, "alpha": 74.14, "beta": 89.49, "gamma": 62.23}, "sites": [["Tl", "1a", 0, 0, 0], ["Tl", "1a", 0.4726, 0.0559, 0.4208], ["Sr", "1a", 0.1177, 0.7036, 0.3837], ["Sr", "1a", 0.3385, 0.3051, 0.0439], ["Sr", "1a", 0.5529, 0.862, 0.7819], ["Sr", "1a", 0.8513, 0.2776, 0.6301], ["Os", "1a", 0.2003, 0.5723, 0.7077], ["Os", "1a", 0.6375, 0.6567, 0.1995], ["O", "1a", 0.0082, 0.8068, 0.816], ["O", "1a", 0.1363, 0.3035, 0.8119], ["O", "1a", 0.2304, 0.8599, 0.5873], ["O", "1a", 0.3311, 0.924, 0.2441], ["O", "1a", 0.3934, 0.3374, 0.5981], ["O", "1a", 0.4388, 0.4885, 0.2147], ["O", "1a", 0.4759, 0.8599, 0.0159], ["O", "1a", 0.5211, 0.4451, 0.816], ["O", "1a", 0.7595, 0.897, 0.1961], ["O", "1a", 0.8052, 0.4769, 0.3745], ["O", "1a", 0.8695, 0.7015, 0.5958], ["O", "1a", 0.901, 0.4538, 0.1248]], "relaxed_in": "r²SCAN", "starting_structure": "a calculated one from the Alexandria database"}, "ground_state": {"method": "r²SCAN", "program": "dft", "energy_above_hull_meV_per_atom": 66, "band_gap_eV": 0.16, "band_gap_with_spin_orbit_eV": 0.09, "magnetic_order": "ferromagnetic", "kind_of_order_is_decided_in_this_method": false}, "notes_on_the_results": {"notes": ["Both edges belong to the majority spin.", "HSE06 can hold up moments and open a false gap in a compound of a 4d or 5d metal that is really a metal, as many ruthenates and molybdates are.", "The remaining notes are on the crystal's structure and ground state.", "The crystal's relaxation began in space group R3 with 10 atoms in the primitive cell, and didn't keep that symmetry.", "The magnetic order is undecided, since the lowest states are too close to rank with confidence."]}, "run_times": {"this_property": ["HSE06 single point with band energies, 4 runs (20 atoms, 24 k-points, spin-polarised): from 79 s (bands at 15 k-points) to 3.6 min (bands at 7 k-points) on 16 vCPUs, summing to 9.4 min.", "PBEsol+U single point, 5 runs (20 atoms, 12 k-points, spin-polarised): 17 to 43 s each on 4 vCPUs (Intel Xeon), summing to 2.0 min.", "PBEsol+U search for the lowest filling of the orbitals (20 atoms, 12 k-points, spin-polarised, light settings): 1.9 min on 4 vCPUs (Intel Xeon).", "Together these used 2.8 vCPU-hours."]}}